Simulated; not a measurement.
{"formula": "TiCoCuIn", "space_group": "F-43m", "property": "optical response and colour of a metal", "method": {"name": "r²SCAN", "program": "dft", "known_error": "In our tests on 21 metals, its reflectance near 633 nm missed the measured one by 4 percentage points in the median, but by 19 to 28 in copper, TiN and AuAl₂, and in an earlier test by 38 in VN."}, "notes": ["The spectrum is that of independent particles, without local fields or spin–orbit coupling. The free electrons' damping isn't calculated, but taken as 0.1 eV. The transitions between bands are smeared by 0.1 eV, and their lifetimes, which would smooth peaks and dips, are left out.", "A reflectance is a flat surface's at normal incidence, and the colour is that of its mirror reflection in daylight. They and ε are means over polarisations. The film is free-standing and has that mean ε, and the sunlight is AM1.5G. The sphere is far smaller than the wavelength, and a value for a range is a mean over photon energy. The dip is the lowest clear local minimum from 390 to 750 nm, and its place is only rough.", "The lowest plasmon is taken as the first energy at which ε₁ rises through zero with an ε₂ under 2, or under 5 if that zero is sharp. The strongest peak of energy loss can lie far higher. Over 8 eV ε₁ often grazes zero, so the plasmon can be many eV wide, and another zero could have counted. Its energy hasn't been tested against measurement.", "The remaining notes are on the crystal's structure and ground state.", "r²SCAN puts the magnetic metals Cr, Fe and Co too low in energy beside many of their compounds, so one that has been made can seem unstable, most of all where that element is among its competing phases.", "r²SCAN can give a metal moments that are too large, or that the real one lacks, and can choose the wrong order."], "caution": "Some of these results are doubtful; see the notes after them.", "values": {"unscreened_plasma_energy_of_free_electrons_eV": 2.04, "polarisation_of_plasmon_and_onset": "in the direction in which the crystal conducts best", "lowest_plasmon_eV": 13.96, "interband_onset_eV": null, "reflectance_percent": {"450 nm": 43, "550 nm": 45, "633 nm": 44, "650 nm": 46}, "permittivity_at_633_nm": {"ε1": 3.4, "ε2": 14}, "dip_in_reflectance": {"wavelength_nm": 470, "reflectance_percent": 41}, "interband_ε2": {"0.5 eV": 54, "0.75 eV": 50, "1 eV": 37, "1.25 eV": 28, "1.5 eV": 24, "2 eV": 14, "3 eV": 15, "5 eV": 11}, "colour_CIELAB": {"L*": 72, "a*": -1, "b*": 1, "C*": 1}, "sunlight_absorbed_by_an_opaque_piece_percent": 48, "daylight_through_a_10_nm_film_percent": 30, "width_of_hyperbolic_range_eV": null, "absorption_of_a_small_sphere_in_water_um2_per_um3": {"400 to 700 nm": 14, "700 to 1350 nm": 5.7}, "mean_interband_ε2_from_800_to_2500_nm": 38}, "structure": {"cell": {"a": 6.157}, "sites": [["Ti", "4a", 0, 0, 0], ["Co", "4c", 0.25, 0.25, 0.25], ["Cu", "4d", 0.75, 0.75, 0.75], ["In", "4b", 0.5, 0.5, 0.5]], "relaxed_in": "r²SCAN", "starting_structure": "a calculated one from the Open Quantum Materials Database"}, "ground_state": {"method": "r²SCAN", "program": "dft", "energy_above_hull_meV_per_atom": 62, "magnetic_order": "antiferromagnetic"}, "notes_on_the_results": {"notes": ["The free electrons' plasma energy is 2.04 eV (2.3 at 43° from b, 2.3 at 35° from c and 1.4 at 55° from b). The plasmon is given for light polarised in the direction in which the crystal conducts best. That polarisation's ε₁ first rises through zero at 0.41 eV, but with an ε₂ of 56 that is too damped to count as a plasmon. The lowest zero that is sharp, or has little loss, is the plasmon at 13.96 eV.", "For light polarised in the direction in which the crystal conducts best, the ε₂ of the transitions between bands is already over 1 at 0.3 eV, the lowest energy that is looked at, so no onset is given. A clear window, in which it stays under 1 just above the plasmon, is looked for only where the plasmon lies under 5 eV.", "The absorption of a small sphere of it in water has no strong, clear peak between 0.5 and 5 eV, but rises to 48 μm² per μm³ by 5 eV. The sphere's plasmon needs ε₁ near −3.5 and a small ε₂.", "From 3.83 eV to 4.12 eV, ε₁ is negative for one polarisation and positive for another, and that is the widest of several such stretches. But to count as hyperbolic it has to be larger in size than ε₂ in both, and no such range is 0.05 eV wide. Within that stretch it comes nearest at 3.90 eV, where ε is −0.60 + 14i at 35° from c and 0.63 + 14i at 55° from c.", "r²SCAN puts the filled d bands of Cu too high, so any transitions from them begin too low, in a true metal by some tenths of an eV. These are the figures of the magnetic order that is given, and can change much with that order. The plasma energy and colour can be far off if the moments are false. Its magnetic order, with its orbitals, has less symmetry than the structure, and so adds to any difference between polarisations. Domains, or warmth, would average that part out.", "The order of its spins splits polarisations that the structure makes alike, so its contrast between polarisations and any hyperbolic range may owe something to that order, and aren't given as values.", "The remaining notes are on the crystal's structure and ground state.", "In its magnetic order, a distortion shifts atoms by up to 0.01 Å, which is averaged out in the structure that is given."]}, "run_times": {"this_property": ["r²SCAN single point with independent-particle optics (8 atoms, 864 k-points, 119 bands, k·p interpolation between the k-points, spin-polarised): 78 s on 16 vCPUs (AMD EPYC)."]}}